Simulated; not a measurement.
{"formula": "Ga4GeSb2Te", "space_group": "I-42m", "property": "phonon spectrum", "method": {"name": "harmonic phonons by finite displacements in r²SCAN+rVV10", "program": "The DFT code for the forces and phonopy 4.13 for the interpolation, with our own scripts for the force constants and sums", "known_error": "In our tests of r²SCAN on insulators without moments, the highest optical frequency at Γ, without any longitudinal shift, was typically 1.3% from the measured one (91 crystals) and the entropy at 298 K 1.2% (62), with nine in ten within about 6 and 4%, but one soft polar mode was 30% too low."}, "notes": ["The force constants are from frozen waves at 4 distinct wavevectors, on a superlattice that is at least 12 Å across.", "The LO–TO splitting is from Born charges and ε∞ found by perturbation theory with r²SCAN.", "The optical frequencies at Γ are without the shift of the longitudinal modes.", "The sums over the modes are given whether or not the crystal survives to each temperature, and leave out anharmonicity and thermal expansion.", "An instability between the calculated wavevectors could be missed, as could a weak one to a uniform strain.", "The Debye temperature is that of a Debye spectrum with the same mean frequency, and can lie far from the usual one, which rests on the sound waves.", "The dispersion's lines are in the reciprocal axes of the conventional cell, and run from Γ up to the wave that doubles the primitive cell. A point with * is interpolated, which is least sure for the lowest branches, and can make a real mode imaginary. At ζ = 0 the longitudinal modes have their shift for that direction.", "Wavevectors q are in the reciprocal axes of the conventional cell.", "The values leave out spin–orbit coupling.", "The remaining notes are on the crystal's structure and ground state.", "The ground state's two gaps alone don't show whether spin–orbit coupling has inverted the bands.", "Without spin–orbit coupling, a narrow gap in r²SCAN+rVV10 of a compound of Sb, Te, Hg or Tl can be too wide as well as too narrow.", "With spin–orbit coupling a gap in r²SCAN+rVV10 is usually too narrow, unless the bands are inverted, so it needn't be nearer the real one than the gap without."], "values": {"has_imaginary_modes": false, "highest_frequency_cm-1": 278, "optical_frequencies_at_gamma_cm-1": [57, 57, 82, 82, 83, 89, 138, 138, 148, 167, 181, 181, 186, 190, 212, 220, 220, 220, 262, 262, 275], "highest_longitudinal_frequency_at_gamma_cm-1": 278, "frequencies_at_zone_boundary_cm-1": {"q = (1/2, 1/2, 0)": [42, 46, 48, 48, 55, 60, 82, 83, 122, 126, 149, 151, 175, 177, 183, 186, 204, 211, 216, 221, 225, 257, 264, 275], "q = (0, 0, 1)": [50, 50, 54, 54, 57, 62, 64, 64, 102, 108, 150, 150, 174, 183, 183, 195, 211, 213, 215, 215, 240, 256, 256, 278], "q = (1/2, 0, 1/2)": [54, 58, 64, 66, 71, 72, 87, 88, 104, 112, 131, 136, 162, 171, 178, 182, 203, 216, 218, 219, 227, 258, 261, 271]}, "dispersion_cm-1": {"(ζ, 0, 0)": {"ζ = 0": [0, 0, 0, 57, 57, 82, 82, 83, 89, 138, 141, 148, 167, 181, 183, 186, 190, 212, 220, 220, 225, 262, 265, 275], "ζ = 1/4*": [31, 37, 51, 64, 68, 72, 74, 86, 91, 135, 135, 142, 170, 172, 179, 185, 201, 209, 215, 220, 227, 261, 264, 273], "ζ = 1/2*": [55, 58, 61, 62, 72, 80, 85, 86, 101, 120, 125, 136, 167, 169, 176, 180, 206, 214, 217, 219, 226, 258, 261, 271], "ζ = 3/4*": [56, 59, 60, 62, 64, 65, 72, 73, 105, 111, 140, 144, 170, 173, 182, 189, 211, 213, 217, 219, 232, 256, 258, 274], "ζ = 1": [50, 50, 54, 54, 57, 62, 64, 64, 102, 108, 150, 150, 174, 183, 183, 195, 211, 213, 215, 215, 240, 256, 256, 278]}, "(ζ, ζ, 0)": {"ζ = 0": [0, 0, 0, 57, 57, 82, 82, 83, 89, 138, 141, 148, 167, 181, 183, 186, 190, 212, 220, 220, 225, 262, 265, 275], "ζ = 1/8*": [19, 24, 40, 58, 67, 74, 76, 84, 91, 137, 139, 145, 168, 173, 181, 190, 195, 213, 214, 220, 227, 261, 265, 274], "ζ = 1/4*": [35, 49, 58, 62, 65, 76, 76, 81, 86, 137, 140, 143, 171, 171, 178, 189, 203, 206, 217, 219, 227, 259, 264, 273], "ζ = 3/8*": [47, 50, 52, 56, 60, 62, 71, 87, 105, 133, 148, 148, 174, 175, 178, 187, 204, 209, 217, 220, 225, 258, 264, 274], "ζ = 1/2": [42, 46, 48, 48, 55, 60, 82, 83, 122, 126, 149, 151, 175, 177, 183, 186, 204, 211, 216, 221, 225, 257, 264, 275]}, "(0, 0, ζ)": {"ζ = 0": [0, 0, 0, 57, 57, 82, 82, 83, 90, 138, 138, 150, 167, 181, 181, 186, 197, 212, 220, 220, 220, 262, 262, 278], "ζ = 1/4*": [16, 16, 28, 58, 58, 79, 79, 79, 85, 140, 140, 147, 170, 181, 181, 190, 193, 213, 219, 219, 224, 262, 262, 278], "ζ = 1/2*": [30, 30, 55, 59, 59, 70, 72, 72, 75, 140, 145, 145, 175, 181, 181, 190, 199, 214, 218, 218, 232, 259, 259, 278], "ζ = 3/4*": [43, 43, 57, 57, 61, 65, 67, 67, 81, 125, 149, 149, 175, 182, 182, 193, 207, 214, 216, 216, 237, 257, 257, 278], "ζ = 1": [50, 50, 54, 54, 57, 62, 64, 64, 102, 108, 150, 150, 174, 183, 183, 195, 211, 213, 215, 215, 240, 256, 256, 278]}}, "density_of_states": {"bin_width_cm-1": 20, "percent_of_modes": [0, 1, 12, 16, 6, 2, 9, 4, 11, 5, 16, 4, 5, 8]}, "mean_frequency_cm-1": 150, "mean_frequency_by_element_cm-1": {"Ga": 161, "Ge": 182, "Sb": 132, "Te": 111}, "debye_temperature_of_the_mean_frequency_K": 287, "widest_gap_cm-1": 16, "branch_groups": [{"branches": 12, "range_cm-1": [0, 151], "kinetic_energy_percent": {"Ga": 39, "Sb": 29, "Te": 21, "Ge": 11}}, {"branches": 9, "range_cm-1": [162, 240], "kinetic_energy_percent": {"Ga": 65, "Sb": 27}}, {"branches": 3, "range_cm-1": [256, 278], "kinetic_energy_percent": {"Ga": 49, "Ge": 48}}], "zero_point_energy_meV_per_atom": 27.9, "vibrational_free_energy_meV_per_atom": {"50 K": 27, "100 K": 22, "200 K": -1, "298 K": -35, "600 K": -181, "1000 K": -435}, "vibrational_entropy_J_per_K_mol_atoms": {"50 K": 5.5, "100 K": 14.5, "200 K": 28.3, "298 K": 37.5, "600 K": 54.4, "1000 K": 67.1}, "isochoric_heat_capacity_J_per_K_mol_atoms": {"50 K": 9.0, "100 K": 16.9, "200 K": 22.3, "298 K": 23.7, "600 K": 24.6, "1000 K": 24.8}, "isochoric_specific_heat_at_298_K_J_per_g_K": 0.262, "mean_on_site_force_constant_N_per_m": {"Ga": 127, "Ge": 173, "Sb": 158, "Te": 108}, "rms_displacement_along_one_axis_at_298_K_Å": {"Ga": 0.108, "Ge": 0.101, "Sb": 0.098, "Te": 0.097}, "rms_displacement_along_one_axis_at_0_K_Å": {"Ga": 0.046, "Ge": 0.043, "Sb": 0.038, "Te": 0.038}, "rms_displacement_by_axis_at_298_K_Å": {"Ga": {"c": 0.107, "perpendicular to c": 0.109}, "Ge": {"c": 0.099, "perpendicular to c": 0.102}, "Sb": {"c": 0.097, "perpendicular to c": 0.099}, "Te": {"c": 0.097, "perpendicular to c": 0.097}}}, "structure": {"cell": {"a": 6.022, "c": 12.047}, "sites": [["Ga", "8i", 0.228, 0.228, 0.1223], ["Ge", "2a", 0, 0, 0], ["Sb", "4d", 0, 0.5, 0.25], ["Te", "2b", 0, 0, 0.5]], "relaxed_in": "r²SCAN+rVV10", "starting_structure": "a calculated one, made by putting other elements into a structure from the Materials Project or the Crystallography Open Database and relaxing it with the learned potential PET-OMat"}, "ground_state": {"method": "r²SCAN+rVV10", "program": "dft", "energy_above_hull_meV_per_atom": 5, "magnetic_order": "none"}, "notes_on_the_results": {"notes": ["The zone's boundary is listed only where a wave doubles the cell. The softest mode there has 61% of its kinetic energy on Sb and 39% on Ga, and moves the atoms mostly perpendicular to c."]}, "run_times": {"this_property": ["r²SCAN+rVV10 single point (8 atoms, 256 k-points): 18 s on 4 vCPUs (AMD EPYC).", "r²SCAN+rVV10 single point, 34 runs: from 13 s to 38 s (both of those: 8 atoms, 256 k-points) on 16 vCPUs (AMD EPYC), summing to 16 min.", "r²SCAN DFPT permittivity and Born charges with their ground state (8 atoms, 200 k-points, further k-points of its own for the field's response): 1.9 min on 4 vCPUs (AMD EPYC 9R05).", "phonopy, phonon spectrum and thermal properties from given force constants (8 atoms): 2 s on 4 vCPUs (AMD EPYC).", "phonopy, phonon density of states from given force constants (8 atoms): 2 s on 4 vCPUs (AMD EPYC).", "phonopy, phonon dispersion from given force constants (8 atoms): 2 s on 4 vCPUs (AMD EPYC).", "Together these used 4.3 vCPU-hours."]}}